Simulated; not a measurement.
{"formula": "CsLiSeCl6", "space_group": "P312", "property": "relaxed structure and formation energy", "method": {"name": "r²SCAN+rVV10", "program": "dft"}, "notes": ["A learned potential took the relaxation's first steps, and DFT finished it. No distortion of lower symmetry was looked for, except any that an order of spins or orbitals brings, so the crystal may be unstable against one.", "The hull is built from a list of measured and predicted phases of these elements, in the same method. Most of those were relaxed by a learned potential and then loosely by DFT, which in a few left the potential's cell as it was.", "The formation energy is relative to bcc Cs, bcc Li, trigonal Se and Cl₂ molecules.", "Our list of phases has no other structure of this formula, so none was compared.", "The gap of a halide in r²SCAN+rVV10 is typically 25 to 35% too narrow, by our tests."], "structure": {"cell": {"a": 6.387, "c": 7.794}, "sites": [["Cs", "1a", 0, 0, 0], ["Li", "1d", "1/3", "2/3", 0.5], ["Se", "1f", "2/3", "1/3", 0.5], ["Cl", "6l", 0.3703, 0.0132, 0.6791]], "relaxed_in": "r²SCAN+rVV10", "before_relaxation": {"source": "a calculated one from the Alexandria database", "space_group": "P312", "cell": {"a": 6.594, "c": 7.815}, "sites": [["Cs", "1a", 0, 0, 0], ["Li", "1d", "1/3", "2/3", 0.5], ["Se", "1f", "2/3", "1/3", 0.5], ["Cl", "6l", 0.3816, 0.018, 0.6801]]}}, "values": {"formation_energy_eV_per_atom": -1.266, "energy_above_hull_meV_per_atom": 76, "cohesive_energy_eV_per_atom": 2.71, "band_gap_eV": 3.29, "gap_is_direct": false, "least_direct_gap_eV": 3.35, "density_g_per_cm3": 2.6, "volume_Å3_per_atom": 30.6, "magnetic_order": "none", "dimensions_of_bonding": 3, "is_polar": false, "nearest_neighbours_Å": {"Se–Cl": 2.42, "Li–Cl": 2.53, "Cs–Cl": 3.41}, "neighbours": {"Cs": "6 Cl at 3.41 Å", "Li": "6 Cl at 2.53 Å [LiCl₆ octahedron, angles 81 to 95°]", "Se": "6 Cl at 2.42 Å [SeCl₆ octahedron, angles 86 to 95°]", "Cl": "1 Se at 2.42 Å, 1 Li at 2.53 Å and 1 Cs at 3.41 Å"}, "lowest_mixture_of_other_formulas": [{"formula": "Cs2SeCl6", "space_group": "Fm-3m", "share_of_atoms": 0.5, "formation_energy_eV_per_atom": -1.451, "structure_is_from": "the Materials Project"}, {"formula": "SeCl4", "space_group": "C2/c", "share_of_atoms": 0.278, "formation_energy_eV_per_atom": -0.523, "structure_is_from": "the Materials Project"}, {"formula": "LiCl", "space_group": "Fm-3m", "share_of_atoms": 0.222, "formation_energy_eV_per_atom": -2.126, "structure_is_from": "the Materials Project"}], "energy_above_that_mixture_meV_per_atom": 76}, "notes_on_the_results": {"notes": ["Through its 6 Cl, Li shares edges with 3 Se. Through its 6 Cl, Se shares edges with 3 Li. That count leaves out Cs.", "No moments survive from a start with parallel spins.", "The band gap is indirect, from a point near k = (0.25, 0, 0.5) to a point near k = (0.33, 0.33, 0.33). The least direct gap lies at a point near k = (0.22, 0.22, 0.47). Here k is in the reciprocal axes of the conventional cell."], "on_the_method": {"known_error": "On compounds with a large volume per atom in our tests, it missed measured formation enthalpies by 0.06 eV per atom and volumes by 1.7% on average. Its competing phases and elements may have used any of our builds. Put on one zero, their energies agreed within 0.13 meV per atom in nine of ten, but about one magnetic run in fifty ended in another state."}}, "run_times": {"relaxation_and_ground_state": ["The learned potential PET-MAD, first guess at the structure, which DFT may not use (9 atoms): 9 s on 4 vCPUs (AMD EPYC).", "r²SCAN+rVV10 single point, 2 runs (9 atoms): 14 s (48 k-points, spin-polarised) and 17 s (180 k-points) on 4 vCPUs (Intel Xeon).", "r²SCAN+rVV10 relaxation (9 atoms, 48 k-points, 5 steps): 18 s on 4 vCPUs (Intel Xeon).", "r²SCAN+rVV10 single point with band energies, 2 runs (9 atoms, 48 k-points): 14 s (bands at 26 k-points) and 19 s (bands at 35 k-points) on 4 vCPUs (Intel Xeon).", "Together these used 6.1 vCPU-minutes."]}}